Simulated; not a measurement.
{"formula": "BiMoO4F", "space_group": "C2/m", "property": "surface energy and band edges", "of": {"face": "(0 0 1)", "termination": "O, with Mo at 1.71 Å beneath it as cut"}, "method": {"name": "r²SCAN on a slab, with HSE06 for the band edges that are marked so", "program": "dft", "known_error": "In our tests on ten faces, ionisation energies were on average 0.4 eV off in HSE06 and 0.8 in r²SCAN, and up to 1.1 and 1.7 too low (MgO), and seven faces' affinities 0.3 and 0.4 eV off on average, and up to 0.9 and 1.2; the surface energy is untested."}, "notes": ["The band edges are the crystal's own, and leave out the face's states in the gap.", "The cut isn't flat, but goes round some atoms.", "The cut breaks 5.5 Bi–O (2.24 Å) bonds per nm², for the two new faces together.", "The slab is bare and stoichiometric. A learned potential (PET-OMat) chose its cut and starting positions, from which r²SCAN relaxed it, with its middle held. A reconstruction may have been missed.", "The remaining notes are on the crystal's structure and ground state.", "With spin–orbit coupling a gap in r²SCAN is usually too narrow, so it needn't be nearer the real one than the gap without."], "structure": {"cell": {"a": 9.781, "b": 7.446, "c": 7.134, "beta": 107.71}, "sites": [["Bi", "4i", 0.2009, 0, 0.1305], ["Mo", "4i", 0.3493, 0, 0.7112], ["O", "4i", 0.2487, 0, 0.4589], ["O", "4i", 0.4684, 0, 0.2613], ["O", "8j", 0.1935, 0.3111, 0.1646], ["F", "4i", 0.011, 0, 0.8264]], "relaxed_in": "r²SCAN", "starting_structure": "a calculated one from the Alexandria database", "slab": {"atoms": 42, "thickness_A": 20.4, "surface_cell": {"a": 6.15, "b": 6.15, "gamma": 105.4}}}, "values": {"surface_energy_J_per_m2": 0.41, "ionisation_energy_eV": 8.88, "electron_affinity_eV": 5.11, "ionisation_energy_hse06_eV": 9.48, "electron_affinity_hse06_eV": 4.87, "gap_at_face_eV": 3.56, "filled_surface_states_above_valence_top_eV": 0.21, "tensile_surface_stress_averaged_over_directions_N_per_m": 0.6, "outer_atoms_move_out_from_slab_middle_A": {"O": -0.24}}, "ground_state": {"method": "r²SCAN", "program": "dft", "energy_above_hull_meV_per_atom": 14, "magnetic_order": "none"}, "notes_on_the_results": {"notes": ["The values leave out spin–orbit coupling, which takes the crystal's gap from 3.77 to 3.53 eV, and can move both band edges.", "Another cut of this face gives 0.33 J/m².", "The remaining notes are on the crystal's structure and ground state.", "The crystal lies 14 meV per atom above another structure of this formula, one built by analogy with a form of YMoO₄F, in space group P2_1/c.", "Without spin–orbit coupling, a wide gap in r²SCAN of an oxide of Bi is typically within about 10% of the measured edge of absorption."]}, "run_times": {"this_property": ["The learned potential PET-OMat, first guess at the structure, which DFT may not use (14 atoms): 8 s on 4 vCPUs (AMD EPYC).", "The learned potential PET-OMat, screening and relaxations of candidate slabs, 3 runs (at most 128 atoms): from 93 s (1 face) to 7.1 min (12 faces) on 16 vCPUs (AMD EPYC), summing to 11 min.", "r²SCAN relaxation in a fixed cell, 8 runs (cell with vacuum): from 14 s (28 atoms, 9 k-points, 7 steps) to 45 s (70 atoms, 9 k-points, 7 steps) on 16 vCPUs (AMD EPYC), summing to 3.5 min.", "r²SCAN single point, 7 runs (cell with vacuum): from 12 s (42 atoms, 4 k-points) to 35 s (70 atoms, 12 k-points) on 16 vCPUs (AMD EPYC), summing to 2.5 min.", "r²SCAN single point, 8 runs: from 11 s (14 atoms, 54 k-points) to 37 s (28 atoms, 16 k-points, cell with vacuum) on 4 vCPUs (AMD EPYC), summing to 2.6 min.", "r²SCAN single point with band energies, 4 runs (cell with vacuum): from 25 s (42 atoms, 16 k-points, bands at 13 k-points) to 61 s (70 atoms, 12 k-points, bands at 20 k-points) on 16 vCPUs (AMD EPYC), summing to 2.5 min.", "r²SCAN single point with band energies, 2 runs (14 atoms, bands at 1 k-point): 7 s (3×3×3 k-mesh) and 9 s (30 k-points) on 4 vCPUs (AMD EPYC).", "HSE06 single point with band energies (14 atoms, 3×3×3 k-mesh, bands at 3 k-points): 14 s on 16 vCPUs (AMD EPYC).", "HSE06 single point, 4 runs (4 k-points, cell with vacuum): from 21 s (28 atoms) to 47 s (42 atoms) on 16 vCPUs (AMD EPYC), summing to 2.4 min.", "Together these used 6.2 vCPU-hours.", "These runs were for 4 cuts of its faces together."]}}